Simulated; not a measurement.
{"material": "monolayer InSe on RuAl(110)", "family": "contacts to monolayer semiconductors", "design": {"channel": "InSe", "contact": "RuAl", "face": null}, "system": "monolayer InSe on RuAl(110)", "channel": "InSe", "contact": "RuAl", "contact_structure": "B2", "contact_face": "(110)", "method": "One unstrained sheet on a slab of the contact, relaxed in r²SCAN+rVV10 by our DFT code, with 0.1 eV of Gaussian smearing, from a structure that the learned potential PET-MAD had chosen and relaxed. The free sheet's HSE06 band edges, with spin–orbit shifts from r²SCAN in VASP, are placed by the electrostatic potential at the sheet's innermost atoms. The values are the cells' weighted mean.", "check_against_measurements": {"summary": "Against published spectra of 18 monolayers on clean conductors (such as those of Bruix et al.), hole barriers were 0.20 eV off (root mean square, and 0.64 at worst), and the change from one channel to another 0.13 eV off, while three monolayer transistors' electron barriers (Xing et al. and Liu et al.) were 0.16 to 0.63 eV under the calculated ones. The change from one contact to another is much less sure: in those spectra it was 0.23 eV off, no better than predicting no change (0.20), and in devices, mostly of thicker flakes that were calculated as one sheet, it was 0.34 eV off against 0.42, a gain that rests on one laboratory's series, with only 5 of 14 large calculated changes measured at half their size or more. One more measured contact gave no result, as its relaxation didn't settle. A later comparison, with one spectrum each of MoSSe, WSSe, PtTe₂, phosphorene, arsenene and PbI₂ (such as that of Sakano et al.), was worse: their hole barriers were 0.38 eV off (0.73 for phosphorene), and a change of channel 0.41 eV, against 0.73 for predicting none. Beyond those, only the dichalcogenides of Mo and W, PtSe₂, InSe and GaSe were compared. The other properties, the metallic compounds and most of the other contacts weren't.", "properties": {"electron barrier": {"bar": "missed, with an error of 0.23 eV in a change of contact in spectra, against 0.20 for predicting no change, though it met the bar in devices and, over all the spectra, for a change of channel", "least_change_taken_as_resolved": "0.45 eV"}, "hole barrier": {"bar": "missed, with an error of 0.23 eV in a change of contact in spectra, against 0.20 for predicting no change, though it met the bar in devices and, over all the spectra, for a change of channel", "least_change_taken_as_resolved": "0.45 eV"}}, "failed": {"a barrier's change between two contacts, against spectra": "an error in a change of 0.23 eV, against a bar of 0.40 and 0.20 for predicting no change, though it beat that against devices"}}, "limits": "This is an ideal, clean and static contact to an undoped sheet, unlike a metal that is evaporated straight onto one. The free sheet's edges are moved rigidly, which leaves out the contact's screening of the gap and the mixing of their states. Barriers read from transistors can be far lower. Only pure Fe, Co and Ni have spin, and no charge density wave is looked for, though a contact's free top layer can relax into one. The sheet can shift one thin slab's work function by up to about 0.3 eV.", "caution": "Some of these results are doubtful; see the notes after them.", "definitions": "The electron barrier is the sheet's conduction edge less the Fermi level, and the hole barrier the Fermi level less its valence edge. The spacing is between the two facing planes of atoms. The work of separation parts the two without letting either relax.", "free_sheet": {"structure": "GaSe type", "lattice_A": [4.007, 4.007], "ionisation_energy_eV": 6.473, "electron_affinity_eV": 4.061}, "values": {"electron_barrier_eV": 0.963, "hole_barrier_eV": 1.449, "work_function_of_slab_underside_eV": 4.83, "vacuum_level_change_on_adding_sheet_eV": 0.333, "rigid_work_of_separation_J_per_m2": 2.236, "spacing_between_outer_planes_A": 2.227}, "cells": [{"contact_thickness": "5 planes", "contact_strains": [0.0353, -0.035], "area_A2": 125.15, "weight": 0.5, "values": {"electron_barrier_eV": 0.961, "hole_barrier_eV": 1.451, "work_function_of_slab_underside_eV": 4.83, "vacuum_level_change_on_adding_sheet_eV": 0.327, "rigid_work_of_separation_J_per_m2": 2.194, "spacing_between_outer_planes_A": 2.234}, "largest_force_eV_per_A": 0.037, "structure_from_learned_potential": {"cell_A": [[-2.004, 10.411, 0.0], [-12.021, 0.0, 0.0], [0.0, 0.0, 30.39]], "symbols": ["In", "In", "Se", "Se", "In", "In", "Se", "Se", "In", "In", "Se", "Se", "In", "In", "Se", "Se", "In", "In", "Se", "Se", "In", "In", "Se", "Se", "In", "In", "Se", "Se", "In", "In", "Se", "Se", "In", "In", "Se", "Se", "Ru", "Ru", "Ru", "Ru", "Ru", "Ru", "Ru", "Ru", "Ru", "Ru", "Al", "Al", "Al", "Al", "Al", "Al", "Al", "Al", "Al", "Al", "Ru", "Ru", "Ru", "Ru", "Ru", "Ru", "Ru", "Ru", "Ru", "Ru", "Al", "Al", "Al", "Al", "Al", "Al", "Al", "Al", "Al", "Al", "Ru", "Ru", "Ru", "Ru", "Ru", "Ru", "Ru", "Ru", "Ru", "Ru", "Al", "Al", "Al", "Al", "Al", "Al", "Al", "Al", "Al", "Al", "Ru", "Ru", "Ru", "Ru", "Ru", "Ru", "Ru", "Ru", "Ru", "Ru", "Al", "Al", "Al", "Al", "Al", "Al", "Al", "Al", "Al", "Al", "Ru", "Ru", "Ru", "Ru", "Ru", "Ru", "Ru", "Ru", "Ru", "Ru", "Al", "Al", "Al", "Al", "Al", "Al", "Al", "Al", "Al", "Al"], "positions_A": [[-21.709, 10.012, 21.894], [-22.001, 10.456, 19.041], [-21.633, 12.264, 23.304], [-22.36, 12.942, 17.57], [-23.636, 13.413, 22.05], [-24.337, 13.786, 19.326], [-23.697, 15.738, 23.39], [-23.501, 16.207, 17.335], [-25.711, 16.906, 22.147], [-25.635, 16.423, 19.396], [-25.729, 19.306, 23.226], [-25.523, 18.791, 17.924], [-17.812, 9.946, 21.804], [-17.422, 10.514, 19.046], [-17.698, 12.329, 23.002], [-18.442, 12.998, 17.466], [-19.769, 13.5, 21.904], [-20.369, 13.998, 19.155], [-19.766, 15.801, 23.212], [-19.984, 16.36, 17.943], [-21.827, 16.914, 21.919], [-21.983, 17.781, 19.157], [-21.747, 19.25, 23.217], [-21.769, 20.183, 17.591], [-13.693, 9.982, 21.869], [-13.566, 9.645, 19.055], [-13.748, 12.252, 23.175], [-13.601, 11.881, 17.526], [-15.634, 13.5, 21.739], [-15.826, 12.975, 18.874], [-15.734, 15.69, 23.302], [-15.63, 15.53, 17.885], [-17.687, 16.867, 22.007], [-17.664, 16.744, 19.21], [-17.744, 19.258, 23.096], [-17.77, 19.071, 17.922], [-10.017, 2.051, 15.648], [-4.978, 0.977, 15.69], [-8.099, 4.17, 15.562], [-10.975, 7.302, 15.654], [0.029, 0.043, 15.46], [-3.069, 3.075, 15.467], [-5.993, 6.215, 15.532], [-8.956, 9.402, 15.447], [-1.07, 5.196, 15.516], [-3.935, 8.356, 15.524], [-11.482, 9.871, 15.363], [-6.418, 8.771, 15.37], [-7.466, 1.52, 15.335], [-10.623, 4.659, 15.345], [-13.49, 7.784, 15.364], [-2.484, 0.499, 15.362], [-5.585, 3.698, 15.351], [-8.45, 6.815, 15.312], [-0.574, 2.661, 15.344], [-3.528, 5.754, 15.368], [-8.515, 0.52, 13.321], [-5.51, 9.89, 13.321], [-6.512, 2.603, 13.321], [-9.517, 5.726, 13.321], [-12.522, 8.849, 13.321], [-1.503, 1.562, 13.321], [-4.508, 4.685, 13.321], [-7.513, 7.808, 13.321], [-11.52, 3.644, 13.321], [-2.504, 6.767, 13.321], [-10.018, 8.329, 13.36], [-5.009, 7.288, 13.36], [-8.014, 10.411, 13.36], [-9.016, 3.123, 13.36], [-12.021, 6.246, 13.36], [-3.005, 9.37, 13.36], [-4.007, 2.082, 13.36], [-7.012, 5.205, 13.36], [-11.02, 1.041, 13.36], [-2.004, 4.164, 13.36], [-9.016, 9.37, 11.22], [-4.007, 8.329, 11.22], [-5.009, 1.041, 11.22], [-8.014, 4.164, 11.22], [-11.02, 7.288, 11.22], [-14.025, 10.411, 11.22], [-3.005, 3.123, 11.22], [-6.011, 6.246, 11.22], [-10.018, 2.082, 11.22], [-13.023, 5.205, 11.22], [-8.515, 6.767, 11.212], [-3.506, 5.726, 11.212], [-6.512, 8.849, 11.212], [-7.513, 1.562, 11.212], [-10.519, 4.685, 11.212], [-13.524, 7.808, 11.212], [-2.504, 0.52, 11.212], [-5.51, 3.644, 11.212], [-11.52, 9.89, 11.212], [-12.522, 2.603, 11.212], [-7.513, 7.808, 9.108], [-2.504, 6.767, 9.108], [-5.51, 9.89, 9.108], [-6.512, 2.603, 9.108], [-9.517, 5.726, 9.108], [-12.522, 8.849, 9.108], [-1.503, 1.562, 9.108], [-4.508, 4.685, 9.108], [-8.515, 0.52, 9.108], [-11.52, 3.644, 9.108], [-7.012, 5.205, 9.098], [-2.004, 4.164, 9.098], [-5.009, 7.288, 9.098], [-6.011, 0.0, 9.098], [-9.016, 3.123, 9.098], [-12.021, 6.246, 9.098], [-3.005, 9.37, 9.098], [-4.007, 2.082, 9.098], [-10.018, 8.329, 9.098], [-11.02, 1.041, 9.098], [-6.011, 6.246, 7.005], [-13.023, 5.205, 7.005], [-4.007, 8.329, 7.005], [-5.009, 1.041, 7.005], [-8.014, 4.164, 7.005], [-11.02, 7.288, 7.005], [0.0, 0.0, 7.005], [-3.005, 3.123, 7.005], [-9.016, 9.37, 7.005], [-10.018, 2.082, 7.005], [-5.51, 3.644, 7.0], [-12.522, 2.603, 7.0], [-3.506, 5.726, 7.0], [-6.512, 8.849, 7.0], [-7.513, 1.562, 7.0], [-10.519, 4.685, 7.0], [-13.524, 7.808, 7.0], [-2.504, 0.52, 7.0], [-8.515, 6.767, 7.0], [-11.52, 9.89, 7.0]]}, "structure_after_dft": {"cell_A": [[-2.004, 10.411, 0.0], [-12.021, 0.0, 0.0], [0.0, 0.0, 30.39]], "symbols": ["In", "In", "Se", "Se", "In", "In", "Se", "Se", "In", "In", "Se", "Se", "In", "In", "Se", "Se", "In", "In", "Se", "Se", "In", "In", "Se", "Se", "In", "In", "Se", "Se", "In", "In", "Se", "Se", "In", "In", "Se", "Se", "Ru", "Ru", "Ru", "Ru", "Ru", "Ru", "Ru", "Ru", "Ru", "Ru", "Al", "Al", "Al", "Al", "Al", "Al", "Al", "Al", "Al", "Al", "Ru", "Ru", "Ru", "Ru", "Ru", "Ru", "Ru", "Ru", "Ru", "Ru", "Al", "Al", "Al", "Al", "Al", "Al", "Al", "Al", "Al", "Al", "Ru", "Ru", "Ru", "Ru", "Ru", "Ru", "Ru", "Ru", "Ru", "Ru", "Al", "Al", "Al", "Al", "Al", "Al", "Al", "Al", "Al", "Al", "Ru", "Ru", "Ru", "Ru", "Ru", "Ru", "Ru", "Ru", "Ru", "Ru", "Al", "Al", "Al", "Al", "Al", "Al", "Al", "Al", "Al", "Al", "Ru", "Ru", "Ru", "Ru", "Ru", "Ru", "Ru", "Ru", "Ru", "Ru", "Al", "Al", "Al", "Al", "Al", "Al", "Al", "Al", "Al", "Al"], "positions_A": [[-21.698, 9.795, 21.916], [-21.902, 10.458, 19.103], [-21.645, 12.066, 23.274], [-22.392, 12.911, 17.592], [-23.679, 13.185, 22.022], [-24.432, 13.791, 19.358], [-23.737, 15.49, 23.386], [-23.5, 16.155, 17.248], [-25.729, 16.718, 22.188], [-25.725, 16.409, 19.421], [-25.716, 19.117, 23.26], [-25.42, 18.8, 17.951], [-17.835, 9.569, 21.714], [-17.397, 10.368, 19.052], [-17.628, 12.078, 22.662], [-18.779, 13.129, 17.402], [-19.77, 13.289, 21.878], [-20.646, 14.274, 19.312], [-19.75, 15.53, 23.273], [-20.059, 16.492, 17.954], [-21.816, 16.505, 21.852], [-22.086, 17.873, 19.267], [-21.767, 18.925, 23.144], [-21.731, 20.277, 17.538], [-13.693, 9.749, 21.906], [-13.466, 9.58, 19.11], [-13.858, 12.087, 23.012], [-13.546, 11.832, 17.593], [-15.587, 13.255, 21.241], [-16.093, 12.835, 18.208], [-15.731, 15.32, 23.088], [-15.727, 15.592, 17.906], [-17.718, 16.63, 22.049], [-17.766, 16.746, 19.271], [-17.75, 19.032, 23.104], [-17.624, 19.016, 17.932], [-10.032, 2.015, 15.67], [-5.011, 0.981, 15.651], [-8.123, 4.185, 15.556], [-10.958, 7.29, 15.647], [0.049, 0.017, 15.44], [-3.026, 3.034, 15.542], [-6.012, 6.243, 15.5], [-8.953, 9.379, 15.43], [-1.091, 5.195, 15.492], [-3.909, 8.394, 15.514], [-11.464, 9.854, 15.358], [-6.409, 8.781, 15.366], [-7.488, 1.528, 15.323], [-10.644, 4.646, 15.333], [-13.472, 7.767, 15.361], [-2.489, 0.524, 15.374], [-5.598, 3.744, 15.35], [-8.45, 6.826, 15.299], [-0.558, 2.645, 15.347], [-3.546, 5.762, 15.367], [-8.515, 0.52, 13.314], [-5.51, 9.89, 13.314], [-6.512, 2.603, 13.314], [-9.517, 5.726, 13.314], [-12.522, 8.849, 13.314], [-1.503, 1.562, 13.314], [-4.508, 4.685, 13.314], [-7.513, 7.808, 13.314], [-11.52, 3.644, 13.314], [-2.504, 6.767, 13.314], [-10.018, 8.329, 13.382], [-5.009, 7.288, 13.382], [-8.014, 10.411, 13.382], [-9.016, 3.123, 13.382], [-12.021, 6.246, 13.382], [-3.005, 9.37, 13.382], [-4.007, 2.082, 13.382], [-7.012, 5.205, 13.382], [-11.02, 1.041, 13.382], [-2.004, 4.164, 13.382], [-9.016, 9.37, 11.255], [-4.007, 8.329, 11.255], [-5.009, 1.041, 11.255], [-8.014, 4.164, 11.255], [-11.02, 7.288, 11.255], [-14.025, 10.411, 11.255], [-3.005, 3.123, 11.255], [-6.011, 6.246, 11.255], [-10.018, 2.082, 11.255], [-13.023, 5.205, 11.255], [-8.515, 6.767, 11.211], [-3.506, 5.726, 11.211], [-6.512, 8.849, 11.211], [-7.513, 1.562, 11.211], [-10.519, 4.685, 11.211], [-13.524, 7.808, 11.211], [-2.504, 0.52, 11.211], [-5.51, 3.644, 11.211], [-11.52, 9.89, 11.211], [-12.522, 2.603, 11.211], [-7.513, 7.808, 9.118], [-2.504, 6.767, 9.118], [-5.51, 9.89, 9.118], [-6.512, 2.603, 9.118], [-9.517, 5.726, 9.118], [-12.522, 8.849, 9.118], [-1.503, 1.562, 9.118], [-4.508, 4.685, 9.118], [-8.515, 0.52, 9.118], [-11.52, 3.644, 9.118], [-7.012, 5.205, 9.154], [-2.004, 4.164, 9.154], [-5.009, 7.288, 9.154], [-6.011, 0.0, 9.154], [-9.016, 3.123, 9.154], [-12.021, 6.246, 9.154], [-3.005, 9.37, 9.154], [-4.007, 2.082, 9.154], [-10.018, 8.329, 9.154], [-11.02, 1.041, 9.154], [-6.011, 6.246, 7.046], [-13.023, 5.205, 7.046], [-4.007, 8.329, 7.046], [-5.009, 1.041, 7.046], [-8.014, 4.164, 7.046], [-11.02, 7.288, 7.046], [0.0, 0.0, 7.046], [-3.005, 3.123, 7.046], [-9.016, 9.37, 7.046], [-10.018, 2.082, 7.046], [-5.51, 3.644, 7.014], [-12.522, 2.603, 7.014], [-3.506, 5.726, 7.014], [-6.512, 8.849, 7.014], [-7.513, 1.562, 7.014], [-10.519, 4.685, 7.014], [-13.524, 7.808, 7.014], [-2.504, 0.52, 7.014], [-8.515, 6.767, 7.014], [-11.52, 9.89, 7.014]]}}, {"contact_thickness": "6 planes", "contact_strains": [0.0353, -0.035], "area_A2": 125.15, "weight": 0.5, "values": {"electron_barrier_eV": 0.965, "hole_barrier_eV": 1.447, "work_function_of_slab_underside_eV": 4.83, "vacuum_level_change_on_adding_sheet_eV": 0.339, "rigid_work_of_separation_J_per_m2": 2.279, "spacing_between_outer_planes_A": 2.22}, "largest_force_eV_per_A": 0.037, "structure_from_learned_potential": {"cell_A": [[-2.004, 10.411, 0.0], [-12.021, 0.0, 0.0], [0.0, 0.0, 32.503]], "symbols": ["In", "In", "Se", "Se", "In", "In", "Se", "Se", "In", "In", "Se", "Se", "In", "In", "Se", "Se", "In", "In", "Se", "Se", "In", "In", "Se", "Se", "In", "In", "Se", "Se", "In", "In", "Se", "Se", "In", "In", "Se", "Se", "Ru", "Ru", "Ru", "Ru", "Ru", "Ru", "Ru", "Ru", "Ru", "Ru", "Al", "Al", "Al", "Al", "Al", "Al", "Al", "Al", "Al", "Al", "Ru", "Ru", "Ru", "Ru", "Ru", "Ru", "Ru", "Ru", "Ru", "Ru", "Al", "Al", "Al", "Al", "Al", "Al", "Al", "Al", "Al", "Al", "Ru", "Ru", "Ru", "Ru", "Ru", "Ru", "Ru", "Ru", "Ru", "Ru", "Al", "Al", "Al", "Al", "Al", "Al", "Al", "Al", "Al", "Al", "Ru", "Ru", "Ru", "Ru", "Ru", "Ru", "Ru", "Ru", "Ru", "Ru", "Al", "Al", "Al", "Al", "Al", "Al", "Al", "Al", "Al", "Al", "Ru", "Ru", "Ru", "Ru", "Ru", "Ru", "Ru", "Ru", "Ru", "Ru", "Al", "Al", "Al", "Al", "Al", "Al", "Al", "Al", "Al", "Al", "Ru", "Ru", "Ru", "Ru", "Ru", "Ru", "Ru", "Ru", "Ru", "Ru", "Al", "Al", "Al", "Al", "Al", "Al", "Al", "Al", "Al", "Al"], "positions_A": [[-13.744, 7.267, 24.018], [-14.35, 7.747, 21.266], [-13.746, 9.568, 25.327], [-13.973, 10.117, 20.066], [-15.805, 10.695, 24.046], [-15.972, 11.539, 21.279], [-15.723, 13.025, 25.351], [-15.758, 13.932, 19.71], [-17.69, 14.196, 24.024], [-17.987, 14.629, 21.166], [-17.616, 16.454, 25.423], [-18.354, 17.109, 19.689], [-9.61, 7.272, 23.875], [-9.806, 6.738, 21.014], [-9.713, 9.464, 25.433], [-9.623, 9.286, 20.004], [-11.664, 10.636, 24.129], [-11.653, 10.505, 21.332], [-11.717, 13.028, 25.217], [-11.76, 12.832, 20.04], [-13.792, 14.13, 23.934], [-13.414, 14.686, 21.17], [-13.681, 16.512, 25.132], [-14.426, 17.153, 19.585], [-5.596, 7.185, 24.165], [-6.307, 7.554, 21.443], [-5.659, 9.512, 25.503], [-5.467, 9.966, 19.455], [-7.675, 10.678, 24.263], [-7.61, 10.189, 21.512], [-7.689, 13.075, 25.347], [-7.491, 12.555, 20.041], [-9.673, 14.164, 23.985], [-9.558, 13.821, 21.172], [-9.726, 16.43, 25.301], [-9.596, 16.054, 19.643], [-9.945, 2.109, 17.643], [-4.964, 1.057, 17.772], [-7.986, 4.208, 17.58], [-11.083, 7.239, 17.584], [0.02, -0.031, 17.653], [-2.947, 3.157, 17.565], [-6.01, 6.218, 17.764], [-9.083, 9.36, 17.634], [-0.973, 5.14, 17.805], [-4.091, 8.338, 17.682], [-11.542, 9.915, 17.485], [-6.616, 8.826, 17.461], [-7.479, 1.537, 17.481], [-10.499, 4.662, 17.477], [-13.599, 7.862, 17.467], [-2.439, 0.569, 17.429], [-5.473, 3.627, 17.48], [-8.588, 6.826, 17.46], [-0.407, 2.524, 17.486], [-3.462, 5.687, 17.451], [-8.515, 0.52, 15.437], [-5.51, 9.89, 15.437], [-6.512, 2.603, 15.437], [-9.517, 5.726, 15.437], [-12.522, 8.849, 15.437], [-1.503, 1.562, 15.437], [-4.508, 4.685, 15.437], [-7.513, 7.808, 15.437], [-11.52, 3.644, 15.437], [-2.504, 6.767, 15.437], [-10.018, 8.329, 15.483], [-5.009, 7.288, 15.483], [-8.014, 10.411, 15.483], [-9.016, 3.123, 15.483], [-12.021, 6.246, 15.483], [-3.005, 9.37, 15.483], [-4.007, 2.082, 15.483], [-7.012, 5.205, 15.483], [-11.02, 1.041, 15.483], [-2.004, 4.164, 15.483], [-9.016, 9.37, 13.351], [-4.007, 8.329, 13.351], [-5.009, 1.041, 13.351], [-8.014, 4.164, 13.351], [-11.02, 7.288, 13.351], [-14.025, 10.411, 13.351], [-3.005, 3.123, 13.351], [-6.011, 6.246, 13.351], [-10.018, 2.082, 13.351], [-13.023, 5.205, 13.351], [-8.515, 6.767, 13.32], [-3.506, 5.726, 13.32], [-6.512, 8.849, 13.32], [-7.513, 1.562, 13.32], [-10.519, 4.685, 13.32], [-13.524, 7.808, 13.32], [-2.504, 0.52, 13.32], [-5.51, 3.644, 13.32], [-11.52, 9.89, 13.32], [-12.522, 2.603, 13.32], [-7.513, 7.808, 11.202], [-2.504, 6.767, 11.202], [-5.51, 9.89, 11.202], [-6.512, 2.603, 11.202], [-9.517, 5.726, 11.202], [-12.522, 8.849, 11.202], [-1.503, 1.562, 11.202], [-4.508, 4.685, 11.202], [-8.515, 0.52, 11.202], [-11.52, 3.644, 11.202], [-7.012, 5.205, 11.235], [-2.004, 4.164, 11.235], [-5.009, 7.288, 11.235], [-6.011, 0.0, 11.235], [-9.016, 3.123, 11.235], [-12.021, 6.246, 11.235], [-3.005, 9.37, 11.235], [-4.007, 2.082, 11.235], [-10.018, 8.329, 11.235], [-11.02, 1.041, 11.235], [-6.011, 6.246, 9.117], [-13.023, 5.205, 9.117], [-4.007, 8.329, 9.117], [-5.009, 1.041, 9.117], [-8.014, 4.164, 9.117], [-11.02, 7.288, 9.117], [0.0, 0.0, 9.117], [-3.005, 3.123, 9.117], [-9.016, 9.37, 9.117], [-10.018, 2.082, 9.117], [-5.51, 3.644, 9.086], [-12.522, 2.603, 9.086], [-3.506, 5.726, 9.086], [-6.512, 8.849, 9.086], [-7.513, 1.562, 9.086], [-10.519, 4.685, 9.086], [-13.524, 7.808, 9.086], [-2.504, 0.52, 9.086], [-8.515, 6.767, 9.086], [-11.52, 9.89, 9.086], [-4.508, 4.685, 7.0], [-11.52, 3.644, 7.0], [-2.504, 6.767, 7.0], [-5.51, 9.89, 7.0], [-6.512, 2.603, 7.0], [-9.517, 5.726, 7.0], [-12.522, 8.849, 7.0], [-1.503, 1.562, 7.0], [-7.513, 7.808, 7.0], [-8.515, 0.52, 7.0], [-4.007, 2.082, 7.007], [-11.02, 1.041, 7.007], [-2.004, 4.164, 7.007], [-5.009, 7.288, 7.007], [-8.014, 10.411, 7.007], [-9.016, 3.123, 7.007], [-12.021, 6.246, 7.007], [-3.005, 9.37, 7.007], [-7.012, 5.205, 7.007], [-10.018, 8.329, 7.007]]}, "structure_after_dft": {"cell_A": [[-2.004, 10.411, 0.0], [-12.021, 0.0, 0.0], [0.0, 0.0, 32.503]], "symbols": ["In", "In", "Se", "Se", "In", "In", "Se", "Se", "In", "In", "Se", "Se", "In", "In", "Se", "Se", "In", "In", "Se", "Se", "In", "In", "Se", "Se", "In", "In", "Se", "Se", "In", "In", "Se", "Se", "In", "In", "Se", "Se", "Ru", "Ru", "Ru", "Ru", "Ru", "Ru", "Ru", "Ru", "Ru", "Ru", "Al", "Al", "Al", "Al", "Al", "Al", "Al", "Al", "Al", "Al", "Ru", "Ru", "Ru", "Ru", "Ru", "Ru", "Ru", "Ru", "Ru", "Ru", "Al", "Al", "Al", "Al", "Al", "Al", "Al", "Al", "Al", "Al", "Ru", "Ru", "Ru", "Ru", "Ru", "Ru", "Ru", "Ru", "Ru", "Ru", "Al", "Al", "Al", "Al", "Al", "Al", "Al", "Al", "Al", "Al", "Ru", "Ru", "Ru", "Ru", "Ru", "Ru", "Ru", "Ru", "Ru", "Ru", "Al", "Al", "Al", "Al", "Al", "Al", "Al", "Al", "Al", "Al", "Ru", "Ru", "Ru", "Ru", "Ru", "Ru", "Ru", "Ru", "Ru", "Ru", "Al", "Al", "Al", "Al", "Al", "Al", "Al", "Al", "Al", "Al", "Ru", "Ru", "Ru", "Ru", "Ru", "Ru", "Ru", "Ru", "Ru", "Ru", "Al", "Al", "Al", "Al", "Al", "Al", "Al", "Al", "Al", "Al"], "positions_A": [[-13.488, 6.914, 23.952], [-14.804, 8.11, 21.656], [-13.497, 9.158, 25.404], [-14.048, 10.183, 20.062], [-15.535, 10.179, 23.994], [-16.034, 11.627, 21.417], [-15.522, 12.586, 25.257], [-15.694, 14.015, 19.668], [-17.445, 13.847, 23.964], [-17.86, 14.767, 21.228], [-17.378, 16.099, 25.368], [-18.364, 17.117, 19.646], [-9.354, 6.874, 23.292], [-10.106, 6.536, 20.274], [-9.484, 8.989, 25.076], [-9.641, 9.325, 20.028], [-11.523, 10.298, 24.132], [-11.75, 10.435, 21.364], [-11.508, 12.682, 25.233], [-11.584, 12.718, 20.043], [-13.58, 13.684, 23.868], [-13.356, 14.478, 21.175], [-13.345, 16.165, 24.836], [-14.784, 17.316, 19.496], [-5.33, 6.829, 24.054], [-6.442, 7.479, 21.488], [-5.472, 9.135, 25.449], [-5.503, 9.923, 19.399], [-7.431, 10.369, 24.244], [-7.602, 10.249, 21.453], [-7.452, 12.765, 25.302], [-7.328, 12.678, 19.997], [-9.482, 13.821, 24.004], [-9.438, 13.727, 21.202], [-9.573, 16.183, 25.06], [-9.544, 15.975, 19.662], [-9.91, 2.138, 17.618], [-4.934, 1.046, 17.734], [-7.965, 4.165, 17.533], [-11.038, 7.194, 17.645], [-0.002, -0.001, 17.612], [-2.93, 3.13, 17.533], [-6.026, 6.185, 17.765], [-9.103, 9.356, 17.604], [-1.002, 5.134, 17.76], [-4.118, 8.349, 17.65], [-11.557, 9.916, 17.489], [-6.636, 8.812, 17.457], [-7.45, 1.505, 17.481], [-10.503, 4.684, 17.496], [-13.613, 7.911, 17.47], [-2.434, 0.572, 17.428], [-5.452, 3.611, 17.48], [-8.572, 6.806, 17.468], [-0.388, 2.533, 17.493], [-3.477, 5.688, 17.444], [-8.515, 0.52, 15.437], [-5.51, 9.89, 15.437], [-6.512, 2.603, 15.437], [-9.517, 5.726, 15.437], [-12.522, 8.849, 15.437], [-1.503, 1.562, 15.437], [-4.508, 4.685, 15.437], [-7.513, 7.808, 15.437], [-11.52, 3.644, 15.437], [-2.504, 6.767, 15.437], [-10.018, 8.329, 15.479], [-5.009, 7.288, 15.479], [-8.014, 10.411, 15.479], [-9.016, 3.123, 15.479], [-12.021, 6.246, 15.479], [-3.005, 9.37, 15.479], [-4.007, 2.082, 15.479], [-7.012, 5.205, 15.479], [-11.02, 1.041, 15.479], [-2.004, 4.164, 15.479], [-9.016, 9.37, 13.354], [-4.007, 8.329, 13.354], [-5.009, 1.041, 13.354], [-8.014, 4.164, 13.354], [-11.02, 7.288, 13.354], [-14.025, 10.411, 13.354], [-3.005, 3.123, 13.354], [-6.011, 6.246, 13.354], [-10.018, 2.082, 13.354], [-13.023, 5.205, 13.354], [-8.515, 6.767, 13.335], [-3.506, 5.726, 13.335], [-6.512, 8.849, 13.335], [-7.513, 1.562, 13.335], [-10.519, 4.685, 13.335], [-13.524, 7.808, 13.335], [-2.504, 0.52, 13.335], [-5.51, 3.644, 13.335], [-11.52, 9.89, 13.335], [-12.522, 2.603, 13.335], [-7.513, 7.808, 11.228], [-2.504, 6.767, 11.228], [-5.51, 9.89, 11.228], [-6.512, 2.603, 11.228], [-9.517, 5.726, 11.228], [-12.522, 8.849, 11.228], [-1.503, 1.562, 11.228], [-4.508, 4.685, 11.228], [-8.515, 0.52, 11.228], [-11.52, 3.644, 11.228], [-7.012, 5.205, 11.234], [-2.004, 4.164, 11.234], [-5.009, 7.288, 11.234], [-6.011, 0.0, 11.234], [-9.016, 3.123, 11.234], [-12.021, 6.246, 11.234], [-3.005, 9.37, 11.234], [-4.007, 2.082, 11.234], [-10.018, 8.329, 11.234], [-11.02, 1.041, 11.234], [-6.011, 6.246, 9.124], [-13.023, 5.205, 9.124], [-4.007, 8.329, 9.124], [-5.009, 1.041, 9.124], [-8.014, 4.164, 9.124], [-11.02, 7.288, 9.124], [0.0, 0.0, 9.124], [-3.005, 3.123, 9.124], [-9.016, 9.37, 9.124], [-10.018, 2.082, 9.124], [-5.51, 3.644, 9.132], [-12.522, 2.603, 9.132], [-3.506, 5.726, 9.132], [-6.512, 8.849, 9.132], [-7.513, 1.562, 9.132], [-10.519, 4.685, 9.132], [-13.524, 7.808, 9.132], [-2.504, 0.52, 9.132], [-8.515, 6.767, 9.132], [-11.52, 9.89, 9.132], [-4.508, 4.685, 7.034], [-11.52, 3.644, 7.034], [-2.504, 6.767, 7.034], [-5.51, 9.89, 7.034], [-6.512, 2.603, 7.034], [-9.517, 5.726, 7.034], [-12.522, 8.849, 7.034], [-1.503, 1.562, 7.034], [-7.513, 7.808, 7.034], [-8.515, 0.52, 7.034], [-4.007, 2.082, 7.017], [-11.02, 1.041, 7.017], [-2.004, 4.164, 7.017], [-5.009, 7.288, 7.017], [-8.014, 10.411, 7.017], [-9.016, 3.123, 7.017], [-12.021, 6.246, 7.017], [-3.005, 9.37, 7.017], [-7.012, 5.205, 7.017], [-10.018, 8.329, 7.017]]}}], "notes_on_the_results": {"notes": ["in the first cell, the atoms of the sheet's lowest plane lie from 1.80 to 2.51 Å over the contact's top plane, and the barriers are means over places that differ by up to 0.41 eV", "in the second cell, the atoms of the sheet's lowest plane lie from 1.84 to 2.50 Å over the contact's top plane, and the barriers are means over places that differ by up to 0.41 eV", "a bond in the sheet has changed by over 10%, so the barriers only say where the free sheet's edges would lie"]}, "run_times": ["starting structure from the learned potential PET-MAD, 2 runs (136 to 156 atoms): 173 to 178 s each on 16 vCPUs (AMD EPYC).", "r²SCAN+rVV10 relaxation in our DFT code, 2 runs (136 to 156 atoms): 1,224 to 1,991 s each on 60 vCPUs (AMD EPYC).", "r²SCAN+rVV10 single point in our DFT code, 2 runs (136 to 156 atoms): 215 to 237 s each on 60 vCPUs (AMD EPYC).", "r²SCAN+rVV10 single points on the whole and its two parts in our DFT code, 2 runs (136 to 156 atoms): 216 to 284 s each on 60 vCPUs (AMD EPYC)."]}